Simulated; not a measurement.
{"material": "amorphous SiO₂/largely crystalline HfO₂ with an oxide layer of 50% Al and 50% La", "family": "dipole layers between amorphous silica and largely crystalline hafnia", "design": {"dopant": "Al", "codopant": "La", "share": 50}, "added_cations_1e14_per_cm2": {"Al": 3.63, "La": 3.63}, "method": "Learned potentials made this structure. NEP89 quenched the two films, and PET-MAD relaxed them, and then, with every mass set to 25 u, melted the middle of the stack at 5000 K, held it at 3200 K for 4.5 ps, cooled it to 1400 K in 9 ps and then to 100 K, and relaxed it. r²SCAN at 500 eV (PAW, Γ point, dipole correction) then relaxed it for up to 12 steps, towards 0.12 eV/Å. Atoms tagged 0 stayed where the potentials put them, and those tagged 2 moved as one body. The undoped stacks' and crystalline oxides' values were calculated beforehand in the DFT code, with the same PAW files. A threshold shift is the vacuum step of a blank, which is the same stack with a layer of HfO₂, less this stack's.", "check_against_measurements": "This method missed its check: for six elements, differences between mean shifts were 0.32 V off, where 0.25 was allowed and predicting no change gives 0.44. That supports a large change's direction, and not its size. The other quantities are unchecked. Measured with Al alone, in other stacks: +40 mV for each 10¹⁴/cm² (Suarez-Segovia et al., IEEE Electron Device Letters), and +0.12 V for 0.56 nm of its oxide (Zheng et al., IEEE Transactions on Electron Devices, 2022).", "limits": "There is no silicon channel, gate metal or fixed charge, and the layer was put at the interface by hand. The potentials have no explicit long-range electrostatics. PET-MAD's energies favour large dipoles more than r²SCAN's do, so it probably exaggerates differences between layers. The slab's free faces can set its gap. The melt's height is fixed by an assumed volume for each oxide, which the added thickness mostly repeats.", "note": "This is one small glass. Its step scatters from glass to glass by 0.6 to 1.2 V, depending on the layer, so only the mean of many is a prediction. A state's shares are as the DFT code divides it among the atoms, and another division would give other shares.", "zero_of_the_shifts": "The blank only adds HfO₂ to HfO₂, which should shift nothing, yet its vacuum step lies 0.26 ± 0.05 V from that of the stack with no layer, for an unknown cause. So the zero of these shifts is unsure by about that much, and those from the blank were mostly more negative than the measured ones.", "threshold_shift_of_all_cells_V": {"mean": -0.405, "standard_error": 0.08, "cells": 128, "mean_from_the_stack_with_no_layer": -0.14}, "r2SCAN": {"vacuum_step_hafnia_less_silica_eV": -2.286, "slab_gap_eV": 3.412, "highest_filled_state_shares": {"Si": 0.03, "O": 0.95, "Hf": 0.02, "La": 0.01, "Al": 0.0}, "lowest_empty_state_shares": {"Si": 0.0, "O": 0.4, "Hf": 0.6, "La": 0.0, "Al": 0.0}, "threshold_shift_V": 1.324, "largest_force_left_eV_per_angstrom": 0.089, "dopants": {"Al": {"effective_coordination_number": 4.13, "oxygen_bond_angstrom": 1.786, "share_of_its_oxygens_on_Si": 0.12, "share_of_its_oxygens_on_Hf": 0.75}, "La": {"effective_coordination_number": 5.23, "oxygen_bond_angstrom": 2.448, "share_of_its_oxygens_on_Si": 0.44, "share_of_its_oxygens_on_Hf": 0.44}}, "Si_O_Si_bridges": 46, "oxygens_on_one_Si": 5, "O_O_bonds": 0}, "structure_from_the_learned_potentials": {"cell_angstrom": [10.5, 10.5, 29.0], "elements": "Si O Si O O Si Si O Si O O O O Si O Si O O O O Si O Si O O Si Si Si O O O O Si O O Si O O O Si O O O Si O Si O O O O O O O Si Si O O O O O O O Si Si Si O Si O O Si O O Hf Hf Hf Hf Hf O O O Hf Hf O Hf Hf O O O O O O Hf O O O O O O Hf Hf O Hf O O O O O O Hf O O O Hf O Hf O Hf Hf O O O O O Hf O Hf O O O O O Hf Hf O Hf Hf O O O O O O O O O O O O La O La O O O Al O La La Al O O O Al Al", "tags": "11110010100100000000010111100001010100101010001010110011000111111111001122212222211122112112121211111212111212122212112122121212122112212111212211111111111111111111", "positions_angstrom": [[7.24, 4.795, 9.143], [4.845, 2.721, 12.108], [1.411, 1.17, 11.686], [9.987, 8.128, 13.03], [0.617, 8.298, 5.789], [5.634, 7.336, 8.469], [5.687, 4.098, 11.799], [6.863, 6.361, 8.919], [9.908, 9.423, 12.103], [8.092, 10.269, 7.865], [0.619, 5.64, 5.924], [4.851, 7.94, 9.746], [3.835, 1.949, 5.298], [0.667, 4.243, 6.754], [4.625, 6.351, 7.643], [8.202, 0.136, 6.27], [4.425, 3.103, 7.54], [7.179, 9.641, 5.458], [0.771, 4.534, 8.353], [8.822, 2.155, 8.499], [4.677, 1.736, 8.378], [6.245, 4.091, 10.236], [8.435, 2.931, 7.132], [2.275, 8.78, 9.622], [6.684, 4.478, 13.0], [3.065, 5.816, 11.493], [4.408, 1.162, 11.44], [1.352, 7.004, 6.384], [7.817, 1.752, 6.148], [5.42, 7.312, 5.297], [9.778, 3.491, 6.432], [10.277, 9.211, 10.486], [3.579, 0.453, 5.941], [8.712, 4.752, 9.778], [2.006, 3.444, 6.322], [3.563, 8.549, 10.529], [9.753, 10.49, 5.79], [1.272, 7.04, 8.018], [2.051, 4.997, 12.493], [5.799, 8.831, 5.863], [3.974, 9.87, 11.319], [2.869, 7.014, 5.836], [2.931, 1.26, 12.35], [7.788, 0.97, 8.913], [6.238, 1.427, 8.702], [0.658, 9.84, 6.286], [0.163, 6.321, 10.288], [2.009, 0.063, 5.732], [8.321, 9.822, 12.411], [0.725, 9.852, 7.895], [8.107, 0.672, 10.41], [0.433, 0.163, 12.525], [3.978, 0.544, 7.519], [3.627, 3.347, 6.144], [0.719, 4.025, 12.665], [1.392, 0.692, 10.134], [5.976, 8.555, 7.456], [4.214, 4.76, 5.545], [7.401, 4.099, 7.655], [0.936, 2.709, 11.738], [8.274, 6.674, 11.563], [4.086, 1.643, 9.896], [9.327, 5.672, 10.947], [1.205, 5.881, 9.15], [7.541, 0.668, 11.917], [4.533, 5.276, 11.828], [0.974, 9.749, 9.501], [9.85, 4.687, 12.147], [4.566, 9.791, 5.38], [4.319, 6.324, 6.04], [8.011, 1.919, 12.752], [2.606, 5.625, 9.945], [6.998, 4.527, 22.171], [9.585, 2.774, 23.27], [4.335, 9.776, 23.262], [5.657, 1.38, 15.974], [9.587, 9.773, 23.267], [8.438, 1.027, 23.695], [5.589, 6.275, 21.687], [2.867, 6.276, 21.882], [1.751, 4.527, 22.174], [0.065, 6.288, 19.551], [9.872, 0.672, 18.746], [0.327, 2.642, 19.501], [9.584, 6.272, 23.269], [5.629, 4.53, 23.646], [7.358, 9.744, 18.223], [6.548, 4.555, 19.922], [0.378, 8.029, 23.636], [1.624, 7.863, 19.934], [0.593, 5.546, 17.765], [1.751, 8.027, 22.166], [6.418, 6.503, 17.785], [8.437, 4.527, 23.698], [6.878, 1.114, 19.993], [0.378, 4.522, 23.644], [2.799, 6.931, 17.37], [9.045, 7.623, 16.625], [5.63, 9.906, 19.476], [3.082, 1.216, 18.106], [3.758, 5.495, 19.341], [7.0, 8.022, 22.168], [8.771, 5.829, 14.365], [2.864, 2.779, 21.886], [1.535, 1.052, 20.067], [5.925, 0.491, 11.839], [2.116, 9.761, 18.212], [0.34, 2.769, 21.688], [5.443, 2.692, 19.605], [8.119, 6.273, 21.876], [6.781, 8.017, 20.069], [5.585, 2.785, 21.686], [7.001, 1.027, 22.168], [2.864, 9.777, 21.874], [0.536, 9.769, 19.539], [5.627, 1.028, 23.635], [2.538, 4.673, 17.994], [8.017, 1.248, 18.133], [8.438, 8.02, 23.695], [3.429, 1.57, 16.148], [8.114, 2.778, 21.881], [3.188, 8.03, 23.693], [4.396, 8.287, 19.265], [4.335, 2.778, 23.272], [9.706, 8.229, 19.344], [1.749, 1.026, 22.168], [1.507, 2.722, 17.926], [3.188, 1.025, 23.694], [8.989, 3.062, 18.905], [0.337, 9.778, 21.682], [5.629, 8.027, 23.639], [9.971, 6.048, 15.97], [5.446, 6.39, 19.554], [3.187, 4.53, 23.703], [4.336, 6.277, 23.272], [7.995, 7.803, 18.262], [5.587, 9.772, 21.679], [8.355, 4.628, 16.608], [7.726, 1.35, 16.186], [3.084, 4.73, 16.06], [0.344, 6.272, 21.689], [8.704, 5.86, 19.061], [0.378, 1.022, 23.642], [8.111, 9.774, 21.886], [4.254, 0.952, 19.891], [6.656, 2.881, 18.012], [1.205, 4.5, 20.001], [1.139, 6.594, 15.144], [6.233, 5.743, 15.202], [3.892, 3.096, 18.461], [8.442, 3.322, 14.327], [6.888, 7.577, 13.906], [3.198, 7.447, 11.726], [5.329, 0.107, 14.604], [8.482, 7.189, 13.226], [4.237, 7.011, 14.817], [3.26, 3.019, 14.421], [5.063, 8.784, 13.433], [2.784, 6.493, 15.657], [5.08, 0.402, 17.709], [0.565, 3.588, 14.202], [5.508, 3.204, 15.154], [7.857, 4.364, 18.326], [2.812, 8.134, 18.575]]}, "structure_after_r2SCAN": {"cell_angstrom": [10.5, 10.5, 29.0], "elements": "Si O Si O O Si Si O Si O O O O Si O Si O O O O Si O Si O O Si Si Si O O O O Si O O Si O O O Si O O O Si O Si O O O O O O O Si Si O O O O O O O Si Si Si O Si O O Si O O Hf Hf Hf Hf Hf O O O Hf Hf O Hf Hf O O O O O O Hf O O O O O O Hf Hf O Hf O O O O O O Hf O O O Hf O Hf O Hf Hf O O O O O Hf O Hf O O O O O Hf Hf O Hf Hf O O O O O O O O O O O O La O La O O O Al O La La Al O O O Al Al", "tags": "11110010100100000000010111100001010100101010001010110011000111111111001122212222211122112112121211111212111212122212112122121212122112212111212211111111111111111111", "positions_angstrom": [[7.289, 4.812, 9.128], [4.956, 2.765, 12.12], [1.504, 1.249, 11.606], [10.134, 8.258, 13.036], [0.617, 8.298, 5.789], [5.634, 7.336, 8.469], [5.797, 4.146, 11.773], [6.863, 6.361, 8.919], [9.998, 9.534, 12.092], [8.092, 10.269, 7.865], [0.619, 5.64, 5.924], [4.9, 7.978, 9.755], [3.835, 1.949, 5.298], [0.667, 4.243, 6.754], [4.625, 6.351, 7.643], [8.202, 0.136, 6.27], [4.425, 3.103, 7.54], [7.179, 9.641, 5.458], [0.771, 4.534, 8.353], [8.822, 2.155, 8.499], [4.677, 1.736, 8.378], [6.339, 4.061, 10.222], [8.435, 2.931, 7.132], [2.331, 8.803, 9.593], [6.81, 4.598, 12.932], [3.16, 5.851, 11.415], [4.474, 1.213, 11.424], [1.352, 7.004, 6.384], [7.817, 1.752, 6.148], [5.42, 7.312, 5.297], [9.778, 3.491, 6.432], [10.34, 9.273, 10.486], [3.579, 0.453, 5.941], [8.768, 4.815, 9.749], [2.006, 3.444, 6.322], [3.606, 8.594, 10.52], [9.753, 10.49, 5.79], [1.272, 7.04, 8.018], [2.158, 5.038, 12.424], [5.799, 8.831, 5.863], [4.017, 9.92, 11.309], [2.869, 7.014, 5.836], [3.003, 1.343, 12.324], [7.788, 0.97, 8.913], [6.238, 1.427, 8.702], [0.658, 9.84, 6.286], [0.279, 6.314, 10.31], [2.009, 0.063, 5.732], [8.408, 9.916, 12.435], [0.725, 9.852, 7.895], [8.158, 0.682, 10.399], [0.509, 0.292, 12.479], [3.978, 0.544, 7.519], [3.627, 3.347, 6.144], [0.846, 4.051, 12.564], [1.491, 0.719, 10.077], [5.976, 8.555, 7.456], [4.214, 4.76, 5.545], [7.401, 4.099, 7.655], [1.046, 2.792, 11.566], [8.422, 6.757, 11.543], [4.107, 1.708, 9.902], [9.414, 5.697, 10.927], [1.267, 5.869, 9.13], [7.608, 0.737, 11.903], [4.624, 5.304, 11.756], [1.03, 9.774, 9.482], [9.931, 4.683, 12.118], [4.566, 9.791, 5.38], [4.319, 6.324, 6.04], [8.037, 2.01, 12.719], [2.7, 5.628, 9.873], [7.37, 4.824, 22.053], [9.958, 3.07, 23.152], [4.707, 10.073, 23.144], [5.931, 1.522, 15.832], [9.96, 10.07, 23.149], [8.811, 1.324, 23.577], [5.961, 6.571, 21.569], [3.239, 6.572, 21.764], [2.124, 4.823, 22.056], [0.428, 6.58, 19.429], [10.247, 0.976, 18.618], [0.684, 2.922, 19.389], [9.957, 6.569, 23.151], [6.001, 4.826, 23.528], [7.722, 10.035, 18.116], [6.943, 4.844, 19.824], [0.751, 8.325, 23.518], [1.995, 8.152, 19.824], [0.918, 5.788, 17.678], [2.124, 8.324, 22.048], [6.772, 6.781, 17.677], [8.809, 4.823, 23.58], [7.24, 1.398, 19.882], [0.75, 4.819, 23.526], [3.105, 7.176, 17.268], [9.374, 7.865, 16.485], [5.996, 10.181, 19.362], [3.424, 1.475, 18.019], [4.163, 5.732, 19.232], [7.373, 8.318, 22.05], [9.004, 5.936, 14.306], [3.237, 3.075, 21.768], [1.908, 1.337, 19.95], [5.991, 0.533, 11.792], [2.468, 10.024, 18.095], [0.712, 3.065, 21.57], [5.795, 2.984, 19.491], [8.491, 6.569, 21.758], [7.155, 8.312, 19.958], [5.958, 3.081, 21.568], [7.374, 1.323, 22.05], [3.236, 10.074, 21.756], [0.893, 10.058, 19.407], [6.0, 1.325, 23.517], [2.892, 4.92, 17.914], [8.37, 1.539, 18.02], [8.811, 8.316, 23.577], [3.721, 1.733, 16.051], [8.486, 3.075, 21.763], [3.56, 8.327, 23.575], [4.755, 8.555, 19.138], [4.707, 3.075, 23.154], [10.086, 8.524, 19.171], [2.121, 1.323, 22.05], [1.853, 3.0, 17.82], [3.56, 1.322, 23.575], [9.339, 3.34, 18.861], [0.709, 10.074, 21.564], [6.001, 8.324, 23.521], [10.224, 6.228, 15.88], [5.814, 6.685, 19.439], [3.56, 4.826, 23.585], [4.709, 6.574, 23.154], [8.357, 8.094, 18.119], [5.96, 10.069, 21.561], [8.705, 4.836, 16.574], [8.011, 1.599, 16.083], [3.414, 4.942, 15.977], [0.716, 6.568, 21.571], [9.059, 6.168, 18.977], [0.751, 1.318, 23.524], [8.483, 10.07, 21.768], [4.624, 1.235, 19.79], [7.017, 3.165, 17.932], [1.589, 4.784, 19.895], [1.409, 6.684, 15.031], [6.418, 5.858, 15.179], [4.252, 3.348, 18.322], [8.647, 3.441, 14.237], [7.096, 7.66, 13.893], [3.255, 7.471, 11.69], [5.611, 0.206, 14.515], [8.669, 7.281, 13.188], [4.479, 7.176, 14.725], [3.449, 3.172, 14.329], [5.303, 8.873, 13.325], [3.037, 6.678, 15.564], [5.402, 0.631, 17.616], [0.75, 3.573, 14.092], [5.753, 3.35, 15.079], [8.217, 4.644, 18.284], [3.168, 8.405, 18.452]]}, "run_times": ["melt and quench of 2 cells with the learned potential PET-MAD, 64 runs (164 atoms): 2,289 to 4,539 s each on 4 vCPUs (AMD EPYC, Intel Xeon).", "r²SCAN relaxation, 128 runs (164 atoms): 127 to 995 s each on 16 vCPUs (AMD EPYC, Intel Xeon).", "HSE06 single point, 4 runs (164 atoms): 463 to 758 s each on 16 vCPUs (AMD EPYC)."]}